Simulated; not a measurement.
{"formula": "MnFeGe", "space_group": "P-3m1", "property": "dilute substitutional solute", "of": {"solute": "As"}, "method": {"name": "r²SCAN supercell, relaxed in a fixed cell and corrected for its strain", "program": "dft", "known_error": "In pure non-magnetic metals, plain r²SCAN missed 22 measured heats of solution by 0.13 eV on average and up to 0.5, 32 changes of volume by 0.6 Å³ and up to 3.8, with transition metals' the worst, and 18 bindings with a vacancy by 0.07 eV and up to 0.2, and all three heats at saturation were 0.3 to 0.7 eV too high; no compound was checked; no magnet was checked in this functional."}, "notes": ["One atom of As took the place of one of Ge or Fe or Mn in a ferrimagnetic supercell of 72 atoms that repeats every 9.8 Å, and the atoms were relaxed in the fixed cell. Each of four unlike sites was calculated.", "An element's sites are numbered in the order in which the structure lists them.", "The remaining notes are on the crystal's structure and ground state.", "r²SCAN puts the magnetic metals Cr, Fe and Co too low in energy beside many of their compounds, so one that has been made can seem unstable, most of all where that element is among its competing phases.", "r²SCAN can give a metal moments that are too large, or that the real one lacks, and can choose the wrong order.", "r²SCAN's large moments on Mn made several metals' volumes over 5% too large in our tests."], "caution": "The crystal's structure or ground state is in some doubt; see the notes after the results.", "values": {"replaces": "Ge", "heat_of_solution_from_its_element_eV": -0.22, "chemical_potential_of_the_replaced_atom_for_that_heat_from_its_element_eV": -0.2, "heat_of_solution_at_saturation_eV": 0.55, "change_of_volume_Å3_per_solute_atom": 1.4}, "structure": {"cell": {"a": 4.132, "c": 5.325}, "sites": [["Mn", "1a", 0, 0, 0], ["Mn", "1b", 0, 0, 0.5], ["Fe", "2d", "1/3", "2/3", 0.2014], ["Ge", "2d", "1/3", "2/3", 0.7387]], "relaxed_in": "r²SCAN", "starting_structure": "a calculated one from the Open Quantum Materials Database"}, "ground_state": {"method": "r²SCAN", "program": "dft", "energy_above_hull_meV_per_atom": 97, "magnetic_order": "ferrimagnetic"}, "notes_on_the_results": {"notes": ["Its heat of solution on Ge is −0.22 eV, counted from black As (space group Cmce, not its usual form), so dissolving it gives off heat. By these energies the host lies above a mixture of other phases, and so can't grow in equilibrium. The conditions that those would set stand in for its growth, and of them the one that favours the solute most is taken, with a chemical potential, counted from the element at 0 K, of −0.20 eV for Ge, in equilibrium with solid Fe₃Ge from the Materials Project and solid Fe₉Ge (structure by analogy). The heat would be 1.41 eV on Fe, 1.76 eV on Mn2 and 1.78 eV on Mn1, in the growth that favours each. So those differences needn't be site preferences. The As prefers the site of Ge to that of Fe by 1.70 eV where the host is grown poorest in Ge, and the site of Ge to that of Fe by 1.43 eV where it is poorest in Fe or Mn. At saturation the heat on Ge is 0.55 eV, with chemical potentials, counted from the elements at 0 K, of −0.57 eV for As and 0.00 eV for Ge, in equilibrium with solid Fe₃Ge from the Materials Project, solid Mn₄FeGe₃ from the Materials Project and solid Mn₃As₂ from our own calculations. That heat depends on how stable solid Mn₃As₂ really is, for which only a predicted structure was used. The higher the heat at saturation, the less dissolves. The host lies 86 meV per atom above its competing phases of other formulas, and is taken as level with them for the chemical potentials, which is a convention: setting them by the host and some of those phases could move a heat by many times that much.", "With the As on Ge, relaxing moves the nearest atoms: 5 Fe by between 0.01 Å inwards and 0.10 Å outwards; 6 Mn by under 0.01 Å on average. The As ends 0.10 Å off the site, and as nearest neighbours has 5 Fe at 2.38 to 3.06 Å and 6 Mn at 2.72 to 2.75 Å. By the cell's stress and the host's bulk modulus, each atom of As would swell the crystal by 1.4 Å³, or 11% of a mean atom's volume. One Fe lies 7.8 Å away, about as far as the supercell reaches, yet its bond to one Ge, which is 5.3 Å from the defect, goes from 2.86 to 2.75 Å. So the distortion may be that of the defect and its copies together, and a lone one's may differ. The As has next to no moment. It changes the crystal's net moment by +0.43 μB.", "On Fe the As would change the volume by +14.4 Å³, has next to no moment, and has 6 Mn at 2.59 to 3.00 Å, 5 Ge at 2.59 to 3.40 Å and 3 Fe at 2.82 Å. On Mn2 it would change the volume by +9.6 Å³, has a moment of 0.11 μB against the host's, and has 2 Mn at 2.58 Å, 6 Fe at 2.82 Å and 6 Ge at 2.82 Å. On Mn1 it would change the volume by +6.9 Å³, has next to no moment, and has 6 Fe at 2.50 Å, 2 Mn at 2.64 Å and 6 Ge at 2.93 Å.", "No site between the atoms was calculated. Each cell was relaxed again after the As had been pushed 0.3 Å off its place, so that no symmetry could hold it. That gained no more than 0.02 eV. A lower form may still have been missed. Zero-point motion and the entropy of vibrations are left out.", "The remaining notes are on the crystal's structure and ground state.", "The crystal's relaxation began in space group P6_3/mmc with 6 atoms in the primitive cell, and didn't keep that symmetry.", "The crystal lies 97 meV per atom above another structure of this formula, one built by analogy with a form of MnNiGe, in space group Pnma.", "Against the structure on which the magnetic orders were first compared, the lowest one's relaxation strains the crystal by up to 1.3% and shifts atoms by up to 0.26 Å."]}, "run_times": {"this_property": ["Choice of a supercell: 3 s on 16 vCPUs (AMD EPYC).", "r²SCAN single point (6 atoms, 1,920 k-points, spin-polarised): 42 s on 16 vCPUs (AMD EPYC).", "r²SCAN single point, 6 runs (spin-polarised): from 36 s (6 atoms, 1,920 k-points) to 6.2 min (72 atoms, 160 k-points) on 16 vCPUs (AMD EPYC), summing to 21 min.", "r²SCAN relaxation in a fixed cell, 12 runs (72 atoms, 3×3×3 k-mesh, spin-polarised): from 71 s (4 steps) to 8.6 min (6 steps) on 16 vCPUs (AMD EPYC), summing to 50 min.", "Together these used 19 vCPU-hours.", "Its runs, timed or not, include those on the perfect crystal, but not any shared ones behind its elements' energies and its competing phases."]}}